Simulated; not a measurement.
{"formula": "BaIn3Bi", "space_group": "I4mm", "property": "plasma frequency and Fermi velocity", "method": {"name": "r²SCAN+rVV10", "program": "The DFT code and BoltzTraP2 26.3.1", "known_error": "In our tests on 28 metals, its plasma frequencies missed the measured ones by 13% in the median and were mostly too high, most of all in the magnets Fe and FeSn, at 1.7 and 2.6 times the measured."}, "notes": ["BoltzTraP2 interpolated the bands from 338 irreducible k-points. The sums over the Fermi surface are at 300 K, without spin–orbit coupling. The plasma frequency is Drude's, unscreened. All electrons are taken to have one mean free path λ, which isn't calculated. Correlations that make electrons heavier are left out."], "values": {"plasma_frequency_eV": 3.83, "rms_fermi_velocity_1e5_m_per_s": 6.85, "resistivity_times_mean_free_path_1e-16_ohm_m2": 26.4, "lowest_plasma_frequency_eV": 3.38, "highest_plasma_frequency_eV": 4.6, "resistivity_times_mean_free_path_along_best_axis_1e-16_ohm_m2": 19.5, "resistivity_times_mean_free_path_along_worst_axis_1e-16_ohm_m2": 32.0}, "structure": {"cell": {"a": 4.884, "c": 13.572}, "sites": [["Ba", "2a", 0, 0, 0], ["In", "2a", 0, 0, 0.3706], ["In", "4b", 0, 0.5, 0.2519], ["Bi", "2a", 0, 0, 0.5971]], "relaxed_in": "r²SCAN+rVV10", "starting_structure": "a calculated one from the Alexandria database"}, "ground_state": {"method": "r²SCAN+rVV10", "program": "dft", "energy_above_hull_meV_per_atom": 98, "magnetic_order": "none"}, "notes_on_the_results": {"notes": ["The plasma frequency is 3.38 eV in the ab plane and 4.60 along c, with a root mean square of 3.83. On their own k-mesh, these sums have 0.39 states per eV and atom at the Fermi level.", "The resistivity times λ is 32.0 × 10⁻¹⁶ Ω m² in the ab plane and 19.5 along c, with a harmonic mean of 26.4."]}, "run_times": {"this_property": ["r²SCAN+rVV10 single point with band energies, 2 runs (5 atoms, 256 k-points): 20 s (bands at 60 k-points) and 32 s (bands at 153 k-points) on 4 vCPUs (AMD EPYC).", "r²SCAN+rVV10 single point with band energies, 3 runs (5 atoms, 256 k-points): from 10 s (bands at 338 k-points) to 19 s (bands at 320 k-points) on 16 vCPUs (AMD EPYC), summing to 47 s.", "BoltzTraP2, band interpolation and Boltzmann transport, 3 runs (5 atoms, 4 bands): from 7 s (60 irreducible k-points) to 7 s (338 irreducible k-points) on 4 vCPUs (AMD EPYC), summing to 21 s.", "Together these used 17 vCPU-minutes."]}}